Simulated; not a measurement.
{"formula": "YbFe2O4", "space_group": "R-3m", "property": "sound speeds, the Debye temperature, and rough estimates of the thermal conductivity", "method": {"name": "Christoffel's equation for sound, starting from the crystal as relaxed in vdW-DF-cx", "program": "VASP 6.6.1", "in_general": "The elastic constants, from strained cells in the ground state's own method, give the speeds and the Debye temperature. Cahill's model gives the conductivity of a glass, and Slack's formula a rough one for the crystal, with no scattering calculated and the anharmonicity guessed from Poisson's ratio. In our test on 51 measured crystals, with r²SCAN's elastic constants, Slack's was typically off by a factor of 2.6, either way. The ground state's own program gives the stresses. Our own scripts fit the elastic constants to them, and apply the published formulas.", "caveats": ["The ground state's runs didn't search the filling of the open d or f shell, so a state of lower energy, perhaps with a gap, may have been missed."]}, "values": {"longitudinal_sound_speed_of_a_polycrystal_in_km/s": null, "shear_sound_speed_of_a_polycrystal_in_km/s": null, "Debye_mean_of_the_sound_speeds_in_km/s": null, "highest_sound_speed_in_any_direction_in_km/s": null, "lowest_sound_speed_in_any_direction_in_km/s": null, "acoustic_impedance_of_a_polycrystal_in_MRayl": null, "Debye_temperature_from_the_elastic_constants_in_K": null, "least_lattice_thermal_conductivity_at_300_K_by_Cahill's_model_in_W/(m_K)": null, "lattice_thermal_conductivity_at_300_K_by_Slack's_formula_in_W/(m_K)": null}, "structure": {"cell": {"a": 3.455, "c": 24.756}, "sites": [["Yb", "3a", 0, 0, 0], ["Fe", "6c", 0, 0, 0.2141], ["O", "6c", 0, 0, 0.1285], ["O", "6c", 0, 0, 0.29]], "relaxed_in": "vdW-DF-cx", "starting_structure": "a measured one from the Crystallography Open Database"}, "notes_on_the_results": {"notes": ["Sound, from the elastic constants by VASP's vdW-DF-cx: not settled. This state's structure is not its own minimum, so it has no elastic constants."]}, "run_times": {"this_calculation": ["VASP, check of an input that wasn't run, unfinished, 2 runs: 2 s each on 16 vCPUs.", "VASP, vdW-DF-cx relaxation (14 atoms, 135 k-points, spin-polarised, 7 steps): 3.3 h on 16 vCPUs (Intel Xeon).", "VASP, vdW-DF-cx single point, with its SCF unconverged, 2 runs (14 atoms, 392 k-points, spin-polarised): 3.7 to 5.3 h each on 16 vCPUs.", "Together these used 198 vCPU-hours."]}}